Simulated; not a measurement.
{"formula": "ZnS", "space_group": "P3m1", "property": "band gap under pressure", "method": {"name": "r²SCAN, from cells of slightly less and more volume with the shape and atoms relaxed, at 0 K", "program": "dft", "known_error": "In our tests of r²SCAN on nine mostly stiff crystals without moments, the gap's dE/d ln V was on average 1.0 eV from the measured one and its dE/dP 7 meV per GPa, though a soft crystal's error per GPa can be many times that."}, "notes": ["The remaining notes are on the crystal's structure and ground state.", "The gap in r²SCAN is typically 20 to 30% too narrow, by our tests."], "structure": {"cell": {"a": 3.809, "c": 49.843}, "sites": [["Zn", "1a", 0, 0, 0], ["Zn", "1a", 0, 0, 0.125], ["Zn", "1a", 0, 0, 0.2501], ["Zn", "1a", 0, 0, 0.3751], ["Zn", "1a", 0, 0, 0.625], ["Zn", "1a", 0, 0, 0.7501], ["Zn", "1b", "1/3", "2/3", 0.0625], ["Zn", "1b", "1/3", "2/3", 0.3126], ["Zn", "1b", "1/3", "2/3", 0.5001], ["Zn", "1b", "1/3", "2/3", 0.6876], ["Zn", "1b", "1/3", "2/3", 0.8751], ["Zn", "1c", "2/3", "1/3", 0.1876], ["Zn", "1c", "2/3", "1/3", 0.4376], ["Zn", "1c", "2/3", "1/3", 0.5626], ["Zn", "1c", "2/3", "1/3", 0.8125], ["Zn", "1c", "2/3", "1/3", 0.9376], ["S", "1a", 0, 0, 0.0782], ["S", "1a", 0, 0, 0.2033], ["S", "1a", 0, 0, 0.3283], ["S", "1a", 0, 0, 0.5782], ["S", "1a", 0, 0, 0.7033], ["S", "1a", 0, 0, 0.9532], ["S", "1b", "1/3", "2/3", 0.0156], ["S", "1b", "1/3", "2/3", 0.2657], ["S", "1b", "1/3", "2/3", 0.4532], ["S", "1b", "1/3", "2/3", 0.6407], ["S", "1b", "1/3", "2/3", 0.8282], ["S", "1c", "2/3", "1/3", 0.1407], ["S", "1c", "2/3", "1/3", 0.3908], ["S", "1c", "2/3", "1/3", 0.5158], ["S", "1c", "2/3", "1/3", 0.7657], ["S", "1c", "2/3", "1/3", 0.8908]], "relaxed_in": "r²SCAN", "starting_structure": "a calculated one from the Materials Project"}, "values": {"gap_slope_with_pressure_meV_per_GPa": 58.8, "gap_slope_with_log_volume_eV": -4.61, "least_direct_gap_slope_with_log_volume_eV": -4.61, "hydrostatic_bulk_modulus_GPa": 78.5}, "measured": ["Measured on ZnS (phase not stated): bulk modulus 80.41 GPa (273 K).", "Measured on ZnS (sphalerite, F-43m): bulk modulus 76.5 GPa (isothermal).", "Measured on ZnS (sphalerite, F-43m): bulk modulus 76.9 GPa.", "Measured on ZnS (phase not stated): pressure slope of the gap 58 meV/GPa.", "Measured on ZnS (phase not stated): pressure slope of the gap 57 meV/GPa (direct gap E0).", "Measured on ZnS (phase not stated): pressure slope of the gap 65 meV/GPa (direct gap E0)."], "ground_state": {"method": "r²SCAN", "program": "dft", "energy_above_hull_meV_per_atom": 0, "band_gap_eV": 2.73, "magnetic_order": "none"}, "notes_on_the_results": {"notes": ["With 2% less and more volume (steps of 0.02 in ln V), and the shape and atoms relaxed, the pressure changes by +1.64 and −1.50 GPa, which is a bulk modulus of 78.5 GPa. Each 1% of volume changes a by 0.34% and c by 0.32%.", "The r²SCAN gap changes by +93 meV when squeezed and by −92 meV when stretched, so dE/d ln V is −4.61 eV and dE/dP is 58.8 meV per GPa.", "The gap stays direct, so the least direct gap has nearly the same slope."]}, "run_times": {"this_property": ["r²SCAN relaxation in a fixed cell, 5 runs (32 atoms, 100 k-points): from 18 s (1 step) to 35 s (3 steps) on 16 vCPUs (AMD EPYC), summing to 2.2 min.", "r²SCAN single point with band energies, 3 runs (32 atoms, 36 k-points, bands at 19 k-points): 15 to 17 s each on 16 vCPUs (AMD EPYC), summing to 49 s.", "Together these used 49 vCPU-minutes."]}}